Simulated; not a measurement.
{"formula": "KBa4Sb3O", "space_group": "I4/mcm", "property": "pair of antisites", "of": {"defect": "Ba and K on each other's sites", "charge": 0}, "method": {"name": "r²SCAN+rVV10 supercell, relaxed in a fixed cell", "program": "dft", "known_error": "It wasn't checked against measurement; in our tests larger cells changed it by up to 0.52 eV, and may change it by more where the two atoms aren't neighbours or leave their sites."}, "notes": ["Two nearby atoms of unlike elements, from among Ba, K and Sb, were exchanged in a supercell of 72 atoms that repeats every 12.5 Å, and all atoms were relaxed in the fixed cell.", "Only the neutral defect was calculated, though in a crystal with a gap a charged one may cost less.", "An element's sites are numbered in the order in which the structure lists them.", "The values leave out spin–orbit coupling.", "The remaining notes are on the crystal's structure and ground state.", "The gap in r²SCAN+rVV10 is typically 20 to 30% too narrow, by our tests."], "values": {"energy_to_exchange_two_nearby_atoms_eV": 0.51}, "structure": {"cell": {"a": 8.839, "c": 16.552}, "sites": [["K", "4c", 0, 0, 0], ["Ba", "16l", 0.159, 0.659, 0.1546], ["Sb", "4a", 0, 0, 0.25], ["Sb", "8h", 0.3843, 0.8843, 0], ["O", "4b", 0, 0.5, 0.25]], "relaxed_in": "r²SCAN+rVV10", "starting_structure": "a calculated one from the Materials Project"}, "ground_state": {"method": "r²SCAN+rVV10", "program": "dft", "energy_above_hull_meV_per_atom": 0, "magnetic_order": "none"}, "notes_on_the_results": {"notes": ["The cheapest pair that stays exchanged is Ba–K (4.20 Å), whose exchange takes 0.51 eV.", "The mean distance to the atoms that were nearest to each site goes from 2.54 to 2.74 Å with K on Ba's site (1 O) and from 3.55 to 3.53 Å with Ba on K's site (4 Sb).", "The crystal's gap in r²SCAN+rVV10 is 1.30 eV, and the swap leaves no level deep in it, and no free electrons or holes.", "A learned potential (PET-OMat) gave DFT its first guesses, and found no other low minimum by pushing the atoms around this pair, leaving aside any in which it goes back. Also relaxed: Ba–Sb2 (3.55 Å), 4.50 eV higher; Ba–Sb2 (5.74 Å), 6.55 eV higher. Ba–Sb1 (3.68 Å), Ba–Sb2 (3.80 Å) and Ba–Sb2 (6.26 Å) don't count, since on relaxing one of the two atoms goes back to its own site, or to another site of its element, or a like atom takes the site that it left. Further pairs were relaxed only with that potential, which puts K–Sb2 (3.55 Å), K–Sb1 (4.14 Å) and Ba–Sb1 (6.20 Å) higher, though it can misrank them."]}, "run_times": {"this_property": ["The learned potential PET-OMat, relaxations of a supercell with an antisite pair, 2 runs (72 atoms): 59 s (6 defect positions) and 61 s (3 defect positions) on 16 vCPUs (Intel Xeon).", "r²SCAN+rVV10 relaxation in a fixed cell, 10 runs (72 atoms, 4 k-points): from 40 s (7 steps) to 6.8 min (40 steps) on 16 vCPUs, summing to 29 min.", "r²SCAN+rVV10 single point, 16 runs (72 atoms): from 34 s to 2.4 min (both of those: 4 k-points, spin-polarised) on 16 vCPUs, summing to 26 min.", "r²SCAN+rVV10 single point (18 atoms, 32 k-points): 19 s on 4 vCPUs (Intel Xeon 6975P-C).", "Together these used 15 vCPU-hours.", "Its runs, timed or not, include those on the perfect crystal."]}}